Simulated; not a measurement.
{"formula": "MgHf2Zr3", "space_group": "P4/mmm", "property": "Bader charges", "method": {"name": "r²SCAN, with Bader's analysis of the density", "program": "our DFT code", "known_error": "In our tests on over 100 crystals, our DFT code's and VASP's mean charges of an element differed by 0.01 e in the median, and by about 0.3 e at most, in perchlorates, where our DFT code's match a calculation with all the electrons."}, "notes": ["Sites are numbered by element in the order of the structure's list, and are given only where an element's atoms differ by 0.05 e or more.", "A Bader charge is not an oxidation state: in a salt it's usually smaller, and in an alloy it also counts how the atoms share the space.", "Our own script averages the atoms' charges, and gives any maximum of the density on a bond between two like atoms of a non-metal or metalloid to those atoms.", "Electrons between the atoms, as in an electride, count as an atom's unless the density has a maximum there.", "The values leave out spin–orbit coupling."], "values": {"mean_charges_e": {"Mg": 0.98, "Hf": -0.15, "Zr": -0.23}, "charges_of_unlike_sites_e": {"Zr1": 0.21, "Zr2": -0.45}, "mean_basin_volumes_Å3": {"Mg": 11.7, "Hf": 23.7, "Zr": 26.3}}, "structure": {"cell": {"a": 3.153, "c": 13.884}, "sites": [["Mg", "1a", 0, 0, 0], ["Hf", "2g", 0, 0, 0.3337], ["Zr", "1d", 0.5, 0.5, 0.5], ["Zr", "2h", 0.5, 0.5, 0.1761]], "relaxed_in": "r²SCAN", "starting_structure": "a calculated one from the Alexandria database"}, "ground_state": {"method": "r²SCAN", "program": "our DFT code", "energy_above_hull_meV_per_atom": 51, "magnetic_order": "none"}, "run_times": {"this_property": ["Our DFT code, r²SCAN single point with Bader charges (6 atoms, 676 k-points): 35 s on 4 vCPUs (AMD EPYC)."]}}